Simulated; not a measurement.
{"formula": "HSO3F", "space_group": "P2_12_12_1", "property": "Bader charges", "method": {"name": "r²SCAN+rVV10, with Bader's analysis of the density", "program": "our DFT code", "known_error": "In our tests on over 100 crystals, our DFT code's and VASP's mean charges of an element differed by 0.01 e in the median, and by about 0.3 e at most, in perchlorates, where our DFT code's match a calculation with all the electrons."}, "notes": ["Sites are numbered by element in the order of the structure's list, and are given only where an element's atoms differ by 0.05 e or more.", "A Bader charge is not an oxidation state: in a salt it's usually smaller, and in an alloy it also counts how the atoms share the space.", "Our own script averages the atoms' charges, and gives any maximum of the density on a bond between two like atoms of a non-metal or metalloid to those atoms.", "The remaining notes are on the crystal's structure and ground state.", "In a crystal of molecules, the gap in r²SCAN+rVV10 was typically 35 to 45% narrower than by G₀W₀ in our tests."], "structure": {"cell": {"a": 4.711, "b": 6.502, "c": 9.27}, "sites": [["H", "4a", 0.2068, 0.0633, 0.2979], ["S", "4a", 0.1614, 0.026, 0.5894], ["O", "4a", 0.2102, 0.9408, 0.4494], ["O", "4a", 0.2192, 0.1263, 0.1989], ["O", "4a", 0.2306, 0.2334, 0.6208], ["F", "4a", 0.1624, 0.5028, 0.8823]], "relaxed_in": "r²SCAN+rVV10", "starting_structure": "a measured one from the Crystallography Open Database"}, "values": {"mean_charges_e": {"H": 0.69, "S": 4.07, "O": -1.34, "F": -0.72}, "charges_of_unlike_sites_e": {"O1": -1.37, "O2": -1.31, "O3": -1.35}, "mean_basin_volumes_Å3": {"H": 1.3, "S": 3.6, "O": 16.8, "F": 14.4}}, "ground_state": {"method": "r²SCAN+rVV10", "program": "our DFT code", "energy_above_hull_meV_per_atom": 0, "magnetic_order": "none"}, "notes_on_the_results": {"notes": ["The remaining notes are on the crystal's structure and ground state.", "Its volume ends 7% smaller than in the measured structure from which it began. The calculation leaves out thermal and zero-point expansion."]}, "run_times": {"this_property": ["Our DFT code, r²SCAN+rVV10 single point with Bader charges (24 atoms, 140 k-points): 16 s on 16 vCPUs (AMD EPYC)."]}}